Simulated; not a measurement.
{"formula": "TcSO6F", "space_group": "P2_1/c", "property": "band gap under pressure", "method": {"name": "r²SCAN+rVV10, from cells of slightly less and more volume with the shape and atoms relaxed, at 0 K", "program": "dft", "known_error": "In our tests of r²SCAN on nine mostly stiff crystals without moments, the gap's dE/d ln V was on average 1.0 eV from the measured one and its dE/dP 7 meV per GPa, though a soft crystal's error per GPa can be many times that."}, "notes": ["Its molecules, chains or layers are only weakly bound to one another, so the modulus, and any slope per GPa, is rough.", "The remaining notes are on the crystal's structure and ground state.", "The gap in r²SCAN+rVV10 is typically 20 to 30% too narrow, by our tests."], "caution": "Some of these results are doubtful; see the notes after them.", "structure": {"cell": {"a": 6.812, "b": 7.949, "c": 8.811, "beta": 97.99}, "sites": [["Tc", "4e", 0.2358, 0.1567, 0.1562], ["S", "4e", 0.4023, 0.7315, 0.5634], ["O", "4e", 0.0615, 0.1026, 0.2633], ["O", "4e", 0.1392, 0.1177, 0.974], ["O", "4e", 0.2531, 0.1337, 0.6681], ["O", "4e", 0.3377, 0.6129, 0.6713], ["O", "4e", 0.4626, 0.141, 0.3647], ["O", "4e", 0.4611, 0.6564, 0.427], ["F", "4e", 0.2148, 0.668, 0.0014]], "relaxed_in": "r²SCAN+rVV10", "starting_structure": "a calculated one from the Materials Project"}, "values": {"gap_slope_with_pressure_meV_per_GPa": -62.1, "gap_slope_with_log_volume_eV": 0.93, "least_direct_gap_slope_with_log_volume_eV": 0.87, "hydrostatic_bulk_modulus_GPa": 15.0}, "ground_state": {"method": "r²SCAN+rVV10", "program": "dft", "energy_above_hull_meV_per_atom": 0, "band_gap_eV": 3.27, "magnetic_order": "none"}, "notes_on_the_results": {"notes": ["With 2% less and more volume (steps of 0.02 in ln V), and the shape and atoms relaxed, the pressure changes by +0.33 and −0.27 GPa, which is a bulk modulus of 15.0 GPa. Each 1% of volume changes a by 0.45%, b by 0.36% and c by 0.18%, and the angles too.", "The r²SCAN+rVV10 gap changes by −19 meV when squeezed and by +18 meV when stretched, so dE/d ln V is 0.93 eV and dE/dP is −62.1 meV per GPa.", "The least direct gap changes by −18 meV when squeezed and by +16 meV when stretched, so its dE/d ln V is 0.87 eV and its dE/dP is −57.9 meV per GPa.", "A slope of under 1 eV in the volume is within the method's error, so even its sign is unsure."]}, "run_times": {"this_property": ["r²SCAN+rVV10 relaxation in a fixed cell, 7 runs (36 atoms, 90 k-points): from 18 s (1 step) to 72 s (7 steps) on 16 vCPUs (AMD EPYC), summing to 5.5 min.", "r²SCAN+rVV10 single point with band energies, 3 runs (36 atoms, 24 k-points): from 13 s (bands at 32 k-points) to 20 s (bands at 31 k-points) on 16 vCPUs (AMD EPYC), summing to 51 s.", "Together these used 1.7 vCPU-hours."]}}